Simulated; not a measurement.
{"formula": "Rb4CmF10", "space_group": "P-1", "property": "relaxed structure and formation energy", "method": {"name": "r²SCAN", "program": "dft", "known_error": "On compounds of Pa to Cm in our tests, with or without rVV10, it missed over 50 measured formation enthalpies by 0.07 to 0.08 eV per atom and 147 volumes by 2.2% on average."}, "notes": ["The values with spin–orbit coupling rest on a further run, with no atom moved and the spins started along c. All the others leave it out. With Pa to Cm we haven't tested the coupling's effect on the formation energy against measurement, and it can differ much between functionals and between programs.", "The hull is built from a list of measured and predicted phases of these elements, in the same method. Most of those were relaxed by a learned potential and then loosely by DFT, which in a few left the potential's cell as it was.", "In our tests the cohesive energies of Th to Cm missed by up to 1 eV per atom.", "The density takes Cm's mass number as 247.", "A label such as Rb1 counts that element's sites, in the structure's order.", "The formation energy is relative to bcc Rb, antiferromagnetic distorted double hcp Cm and F₂ molecules.", "Nearly all the compounds of Cm from which the hull is built are copies of like elements' compounds, so a missing competing phase is likelier than usual.", "A partly filled 5f shell has several states in r²SCAN, and a calculation can end in one that is up to 0.1 eV per atom above the lowest, with another gap and another ranking of the magnetic orders. An order of the 5f electrons can distort a crystal far more here than it really does: in our tests it strained a cubic one by 3.5%.", "The moments on curium are the spins alone, without the orbital moment, which opposes the spin and is usually as large or larger. The real moments on curium, and their order, may be quite different, or they may vanish.", "Curium has no stable isotope, so this crystal is radioactive.", "r²SCAN can choose the wrong magnetic order, or give one to a crystal that really has none."], "caution": "Some of these results are doubtful; see the notes after them.", "structure": {"cell": {"a": 6.004, "b": 7.514, "c": 7.72, "alpha": 78.77, "beta": 67.35, "gamma": 67.36}, "sites": [["Rb", "2i", 0.2268, 0.3922, 0.1643], ["Rb", "2i", 0.3868, 0.8102, 0.4115], ["Cm", "1a", 0, 0, 0], ["F", "2i", 0.0462, 0.0832, 0.2418], ["F", "2i", 0.1323, 0.2407, 0.9078], ["F", "2i", 0.1666, 0.4961, 0.5039], ["F", "2i", 0.2901, 0.7578, 0.0942], ["F", "2i", 0.3695, 0.9136, 0.7609]], "relaxed_in": "r²SCAN", "before_relaxation": {"source": "a guess, made by putting other elements into another crystal's structure, with its cell estimated from like compounds, by learned potentials and a fit to DFT's volumes", "space_group": "I4/m", "cell": {"a": 9.744, "c": 6.086}, "sites": [["Rb", "8h", 0.2028, 0.396, 0], ["Cm", "2a", 0, 0, 0], ["F", "4d", 0, 0.5, 0.25], ["F", "16i", 0.0816, 0.16, 0.203]]}}, "values": {"formation_energy_eV_per_atom": -2.799, "energy_above_hull_meV_per_atom": 21, "cohesive_energy_eV_per_atom": 3.84, "band_gap_eV": 0.27, "gap_is_direct": false, "least_direct_gap_eV": 0.29, "density_g_per_cm3": 4.37, "volume_Å3_per_atom": 19.75, "magnetic_order": "ferrimagnetic", "kind_of_order_is_decided_in_this_method": false, "net_moment_μB_per_formula_unit": 4.0, "formation_energy_with_spin_orbit_eV_per_atom": -2.827, "band_gap_with_spin_orbit_eV": 0.29, "dimensions_of_bonding": 3, "is_polar": false, "nearest_neighbours_Å": {"F–F": 2.0, "Cm–F": 2.14, "Rb–F": 2.73}, "neighbours": {"Rb1": "8 F at 2.73 to 2.88 Å", "Rb2": "8 F at 2.81 to 2.99 Å [distorted RbF₈ cube]", "Cm": "8 F at 2.14 to 2.23 Å [CmF₈ cube]", "F1, F2, F4 and F5": "1 Cm at 2.14 to 2.23 Å and 3 Rb at 2.75 to 2.93 Å", "F3": "1 F at 2.00 Å and 4 Rb at 2.73 to 2.99 Å"}, "shortest_distances_of_other_pairs_Å": {"Rb–Rb": 3.99}, "lowest_mixture_of_other_formulas": [{"formula": "Rb2CmF6", "space_group": "C2/c", "share_of_atoms": 0.6, "formation_energy_eV_per_atom": -3.341, "structure_is_by_analogy": true}, {"formula": "RbF2", "space_group": "I4/mmm", "share_of_atoms": 0.4, "formation_energy_eV_per_atom": -2.038, "structure_is_from": "Alexandria"}], "energy_above_that_mixture_meV_per_atom": 21}, "notes_on_the_results": {"notes": ["No distortion of lower symmetry was looked for, except any that an order of spins or orbitals brings, so the crystal may be unstable against one.", "The crystal's relaxation began in space group I4/m with 15 atoms in the primitive cell, and didn't keep that symmetry.", "Another structure of this formula, one built by analogy with a form of Rb₄PuF₁₀, in space group I4/m, lies 27 meV per atom above the crystal.", "The magnetic order is undecided, since the lowest states are too close to rank with confidence.", "The band gap is indirect, from the zone-boundary point k = (0, 0, 0.5) to the zone-boundary point k = (0.5, 0.5, 0.5). Both edges of the gap belong to the majority spin. The least direct gap within one spin lies at a point near k = (0.24, 0.41, 0.02). r²SCAN puts the filled 5f levels of curium too high and the empty ones too low, so the real gap may be much wider than r²SCAN's, as it was by 1.5 to 2 eV in our tests of three dioxides. Here k is in the reciprocal axes of the conventional cell.", "Spin–orbit coupling changes the gap by at most a third, and on average narrows the direct gaps by under a third of the least one, so the bands are taken not to be inverted by it."]}, "run_times": {"relaxation_and_ground_state": ["r²SCAN single point, 32 runs (spin-polarised): from 23 s (15 atoms, 18 k-points, light settings) to 17 min (30 atoms, 75 k-points) on 4 vCPUs (Intel Xeon), summing to 2.0 h.", "r²SCAN single point, 17 runs (spin-polarised): from 8 s (15 atoms, 81 k-points, light settings) to 11 min (60 atoms, 42 k-points) on 16 vCPUs, summing to 50 min.", "r²SCAN single point, 2 runs (spin-polarised, light settings): 7.3 min (30 atoms, 96 k-points) and 14 min (60 atoms, 48 k-points) on 32 vCPUs (Intel Xeon).", "r²SCAN relaxation, 6 runs (spin-polarised): from 53 s (15 atoms, 160 k-points, 6 steps) to 43 min (60 atoms, 32 k-points, 14 steps) on 16 vCPUs, summing to 76 min.", "r²SCAN relaxation (15 atoms, 75 k-points, spin-polarised, 10 steps): 14 min on 4 vCPUs (Intel Xeon).", "r²SCAN single point with band energies (15 atoms, 128 k-points, bands at 280 k-points, spin-polarised): 3.4 min on 16 vCPUs (Intel Xeon).", "r²SCAN single point with band energies, 2 runs (15 atoms, spin-polarised): 2.1 min (48 k-points, bands at 18 k-points) and 3.6 min (128 k-points, bands at 84 k-points) on 4 vCPUs (Intel Xeon).", "r²SCAN+SOC single point with band energies (15 atoms, 48 k-points, bands at 18 k-points): 7.7 min on 4 vCPUs (Intel Xeon).", "r²SCAN+SOC single point with band energies (15 atoms, 48 k-points, with a search for the band edges over many further k-points): 15 min on 16 vCPUs (Intel Xeon).", "Together these used 60 vCPU-hours."]}}